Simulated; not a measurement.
{"formula": "HoAu2", "space_group": "I4/mmm", "property": "relaxed structure and ground state", "method": {"name": "rev-vdW-DF2", "program": "VASP 6.6.1", "in_general": "The crystal is relaxed with density functional theory in VASP, a plane-wave PAW code, using rev-vdW-DF2, a nonlocal van der Waals functional, with spin. DFT starts from a learned potential's guess (PET-MAD or PET-OMat) where that lies near the starting structure, and from the starting structure too where the guess goes far. A few collinear magnetic orders are tried wherever a moment survives, and the relaxation keeps the starting symmetry unless such an order lowers it. All this is at 0 K, for perfectly ordered crystals, without zero-point energy, spin–orbit coupling or a Hubbard U. VASP gives the energies, forces and stresses, and our own optimiser moves the atoms and the cell, with the stress corrected for the finite cutoff.", "caveats": ["Holding 4f in the core can leave false steps in formation energy against La and Lu, which keep it in the valence. We haven't measured them in rev-vdW-DF2. A frozen 4f shell overstates the lanthanides' contraction. In our r²SCAN tests against measured cells, insulators' volumes were typically 2% too large with Pr or Nd and 1 to 2% too small with Dy to Tm, against 0.5% too large with Y, La or Lu.", "Our PAW files hold the 4f electrons of Ho in the core, as those of a trivalent ion, so its 4f moments and levels are left out unless a method treats that shell by name."]}, "notes": ["Ho is calculated as trivalent, with its 4f electrons held in the core, so their moment and levels are left out.", "Holding 4f in the core can leave false steps in formation energy against La and Lu, which keep it in the valence. We haven't measured them in rev-vdW-DF2. A frozen 4f shell overstates the lanthanides' contraction. In our r²SCAN tests against measured cells, insulators' volumes were typically 2% too large with Pr or Nd and 1 to 2% too small with Dy to Tm, against 0.5% too large with Y, La or Lu."], "values": {"volume_Å3_per_atom": 20.4, "density_g_per_cm3": 15.16, "formation_energy_eV_per_atom": -0.929, "band_gap_eV": 0.0, "magnetic_order_without_4f_moments": "none"}, "structure": {"cell": {"a": 3.694, "c": 8.969}, "sites": [["Ho", "2a", 0, 0, 0], ["Au", "4e", 0, 0, 0.3352]], "relaxed_in": "rev-vdW-DF2", "starting_structure": "a measured one from the Crystallography Open Database", "before_relaxation": {"space_group": "I4/mmm", "cell": {"a": 3.677, "c": 8.94}, "sites": [["Ho", "2a", 0, 0, 0], ["Au", "4e", 0, 0, 0.333]]}}, "measured": ["Measured at an unlisted temperature: a = 3.677 Å and c = 8.940 Å (Atoji, The Journal of Chemical Physics, 1972; COD 1510419). The relaxed volume is 1.2% larger. In the measured cell, the relaxed fractional coordinates put every atom within 0.02 Å of its measured place."], "notes_on_the_results": {"notes": ["Relaxed HoAu₂: space group I4/mmm, 3 atoms in the primitive cell, 20.40 Å³ per atom, 15.16 g/cm³", "Neighbours: Ho has 10 Au (8 at 3.00 and 2 at 3.01 Å) and 4 Ho at 3.69 Å. Au has 5 Au (1 at 2.96 and 4 at 3.03 Å) and 5 Ho (4 at 3.00 and 1 at 3.01 Å).", "Formation energy: −0.929 eV per atom, from hcp Ho (space group P6_3/mmc) and fcc Au (space group Fm-3m).", "Magnetism: no moments. No lower state came from starting with parallel spins. Ho's 4f moment is left out, since its 4f electrons are held in the core.", "Band gap (rev-vdW-DF2): none, so it is a metal. The density of states at the Fermi level, averaged over about 0.1 eV, is 0.36 per eV per atom."]}, "run_times": {"this_calculation": ["VASP, rev-vdW-DF2 single point, 3 runs (3 atoms, light settings): from 18 s (400 k-points) to 29 s (400 k-points, spin-polarised) on 16 vCPUs, summing to 72 s.", "The learned potential PET-OMat, finite-difference Hessian to precondition DFT's relaxation, 2 runs (3 atoms): 8 to 9 s each on 4 vCPUs (AMD EPYC).", "VASP, rev-vdW-DF2 relaxation, 2 runs (3 atoms, 3 steps): 56 s (400 k-points) and 2.2 min (1,728 k-points) on 16 vCPUs.", "VASP, rev-vdW-DF2 single point with band energies (3 atoms, 864 k-points, bands at 153 k-points): 45 s on 16 vCPUs (Intel Xeon).", "Together these used 83 vCPU-minutes."]}}